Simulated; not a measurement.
{"what": "The least recoil energy that knocks SiHCl₂ off a surface, as in sputtering and in the ion step of plasma atomic layer etching", "surface": "Si(111), with one H on each top Si atom, then modified (added HCl: 6 in the cell, or 5.2 per nm²)", "kick": "It's given to the group SiHCl₂, led by its Si, along the outward normal. All its atoms get the same velocity, whereas a real collision usually hits one. Of a recoil of the Si alone, only 28% would be the motion of the group as a whole, so its threshold could be quite different.", "series": "Other records change the material, its ending, the modifier, its coverage, the kicked atoms or the angle.", "method": "Born–Oppenheimer molecular dynamics in plane-wave PAW DFT, with r²SCAN in VASP, a cutoff of 400 eV and no dipole correction. It has a shifted 2×2 mesh, Gaussian smearing of 0.08 eV, whose free energy it follows, and the PAW files Cl, H and Si.", "search": "The kicked atoms are given one common velocity, and the rest start still, at 0 K. Velocity Verlet moves them on VASP's forces, with no thermostat and a time step that keeps each move under about 0.1 Å. As bonds stretch, the electrons are solved again from spin-polarised starts, and a lower state is taken. A trial near the threshold then goes back to about where that state became the lower. The energy that it still gains is added to the outward motion of the kicked atoms and their ligands. A trial ends once the leading atom has turned back, or has come clear, with whatever it carries, by 2.5 Å more than the covalent radii's sum and at least 4 Å, or by 0.8 Å less once it's over the whole slab and pulled by under 0.2 eV/Å. One that does neither in 1.6 ps or 700 steps, or that nears the slab's next image, counts as not leaving. One that is clear counts as leaving if it has energy to spare. That is its kinetic energy along the normal, less the binding that remains and the numerical drift of the total energy, of which a hot molecule, or one with atoms that weren't kicked, is charged only its rise's share. The binding comes from the slab and the fragment calculated apart, each neutral and as it stands. Kicks are tried until one that takes it off and one that doesn't lie within 6%. That assumes that a stronger kick never does less, which can fail where the atom runs into others or can take them with it. Where that seemed likely, a weaker kick was tried too.", "limits": "This is one site and one direction, and counts only the first flight. What leaves is taken to be neutral, and the electrons stay in their lowest state that was found. Their total spin is free to change, which a real flight may be too quick for, and would then cost more. There are no vibrations, which would spread the threshold, and no spin–orbit coupling, which would lower it for a heavy open-shell atom. It isn't the ion energy at which sputtering begins, since an ion passes on only part of its energy, and that has to be turned outwards.", "check_against_measurements": "Three thresholds in r²SCAN were checked against electron-beam damage. A threshold's largest part is the energy to free an atom, which was checked by 24 elements' cohesive energies, without zero-point or spin–orbit terms. In r²SCAN those are a mean of 0.36 eV (6%) off, and the differences between elements 0.51 eV (25%), of which 94% have the right sign. The three thresholds meet the marks that were set beforehand, but those differences miss theirs, of 20%, so a comparison between elemental solids is rough. Si's own cohesive energy is 4.67 eV, 0.2% over its sublimation enthalpy at 298 K (CODATA, 1989). Its bonds to other elements weren't checked.", "slab": "Cl₆H₂₄Si₅₄, over 115 Å². The slab was cut from the bulk crystal, with 3 bilayers and an H-capped back. The lowest bilayer and its H are held. The modified layer is the lowest, in r²SCAN+rVV10 in our DFT code, of those that learned potentials proposed after 14,371 trial structures. A plasma leaves a layer that is less ordered, and often thicker. Its lattice is r²SCAN+rVV10's, from our DFT code. Its free atoms were relaxed in r²SCAN in VASP, to a largest force of 0.04 eV/Å.", "threshold_in_r²SCAN": {"eV": 4.82, "between_eV": [4.692, 4.954], "found": "as the middle of those two kicks, to within 2.7%", "the_Si_leaves_just_above_it_as": "SiHCl₂", "ratio_to_the_frozen_removal_energy": 1.64}, "the_kicked_atoms": {"about": "In r²SCAN, before the kick. Bonds are judged by distance, up to 1.25 times the covalent radii's sum, but none is counted between a compound's cations, and only one for an H on a non-metal. Bader's charges scatter by about 0.1 e between like atoms, and divide a bond between the host's own atoms unreliably.", "kicked_mass_Da": 100.0, "depth_of_the_Si_under_the_highest_atom_Å": 2.82, "bonds_to_the_rest_Å": {"Si–Si": [2.34]}, "bonds_within_the_group_Å": {"Si–Cl": [2.05, 2.06], "Si–H": [1.48]}, "Bader_charges_e": {"the_kicked_Si": 1.87, "the_whole_group": -0.23, "mean_of_the_atoms_that_hold_it": {"Si": 0.65}}, "the_slab's_gap_on_these_k_points_eV": 1.6}, "frozen_removal_energy": {"about": "The energy to take the kicked atoms far away with every atom frozen, theirs and the slab's, as single points on the r²SCAN structure. The slab and the free atoms are each neutral, and each the lowest that a few starting spins led to. The other methods start from r²SCAN's electronic states, and only rVV10 has long-range dispersion. Nothing relaxes, so it's more than a desorption energy.", "eV": {"r²SCAN": 2.94, "r²SCAN+rVV10": 3.24, "PBEsol": 3.04, "RPBE": 2.43, "HSE06": 2.88}, "the_methods": "agree that it costs energy", "spread_eV": 0.81, "spread_%_of_r²SCAN's": 27.8, "moments_in_r²SCAN_μB": {"free SiHCl₂": 1, "the slab that is left": 1.0}}, "trials_in_r²SCAN": [{"kick_eV": 4.41, "outcome": "the Si turned back", "after_fs": 205, "steps_calculated": 94, "highest_rise_of_the_group's_centre_Å": 2.43, "gained_by_changes_of_spin_state_eV": 0.03, "drift_of_the_total_energy_%_of_the_kick": 0.4}, {"kick_eV": 4.692, "outcome": "the Si turned back", "after_fs": 1037, "steps_calculated": 479, "highest_rise_of_the_group's_centre_Å": 2.97, "gained_by_changes_of_spin_state_eV": 0.04, "drift_of_the_total_energy_%_of_the_kick": -7.7}, {"kick_eV": 4.954, "outcome": "SiHCl₂ leaves", "after_fs": 533, "steps_calculated": 251, "highest_rise_of_the_group's_centre_Å": 4.2, "kinetic_energy_along_the_normal_eV": 0.07, "binding_that_remains_eV": 0.01, "spare_eV": 0.07, "gained_by_changes_of_spin_state_eV": 0.04, "drift_of_the_total_energy_%_of_the_kick": -2.0}, {"kick_eV": 5.226, "outcome": "SiHCl₂ leaves", "after_fs": 276, "steps_calculated": 126, "highest_rise_of_the_group's_centre_Å": 3.76, "kinetic_energy_along_the_normal_eV": 0.26, "binding_that_remains_eV": 0.03, "spare_eV": 0.24, "gained_by_changes_of_spin_state_eV": 0.01, "drift_of_the_total_energy_%_of_the_kick": -0.5}, {"kick_eV": 5.513, "outcome": "SiHCl₂ leaves", "after_fs": 238, "steps_calculated": 109, "highest_rise_of_the_group's_centre_Å": 3.94, "kinetic_energy_along_the_normal_eV": 0.55, "binding_that_remains_eV": 0.02, "spare_eV": 0.54, "gained_by_changes_of_spin_state_eV": 0.01, "drift_of_the_total_energy_%_of_the_kick": -0.8}], "the_slowest_flight_that_left": {"about": "In r²SCAN, after the kick of 4.954 eV. The rise, the kinetic energy and the pull are along the normal, for the centre of mass of the kicked atoms with any ligands that hung on them, less any that have broken away. Their moment is that within the PAW spheres, which hold only part of it.", "columns": ["fs", "rise_Å", "kinetic_energy_eV", "the_cell's_potential_energy_eV", "pull_back_eV_per_Å", "moment_μB"], "rows": [[18.39, 0.55, 4.19, 0.63, 2.04, 0.0], [35.99, 1.02, 3.2, 1.21, 2.11, 0.0], [57.99, 1.52, 2.18, 1.91, 1.96, 0.0], [86.59, 2.03, 1.23, 3.13, 1.77, 0.0], [126.19, 2.51, 0.41, 4.07, 1.62, 0.0], [220.79, 3.01, 0.09, 3.21, 0.03, 0.47], [346.19, 3.51, 0.08, 3.86, 0.02, 0.47], [477.92, 4.01, 0.07, 3.8, 0.02, 0.47]], "hardest_pull_eV_per_Å": 2.12, "at_a_rise_of_Å": 0.91, "as_SiHCl₂_comes_clear": {"angle_from_the_normal_deg": 44, "kinetic_energy_of_its_sideways_motion_eV": 0.06, "kinetic_energy_of_its_rotation_and_vibration_eV": 0.06, "kinetic_energy_of_the_slab_eV": 0.95, "largest_move_of_an_atom_of_the_slab_Å": 3.6}}, "tests_of_the_method": {"The frozen removal energy in r²SCAN on a Γ-centred 3×3 mesh": {"eV": 2.94, "difference_eV": 0.0, "difference_%": 0.0}}, "structure": {"about": "In Å, with atoms counted from 0.", "cell": [[11.531, 0.0, 0.0], [-5.766, 9.986, 0.0], [0.0, 0.0, 27.9]], "symbols": ["Si", "Si", "Si", "Si", "Si", "Si", "Si", "Si", "Si", "Si", "Si", "Si", "Si", "Si", "Si", "Si", "Si", "Si", "H", "H", "H", "H", "H", "H", "H", "H", "H", "Si", "Si", "Si", "Si", "Si", "Si", "Si", "Si", "Si", "Si", "Si", "Si", "Si", "Si", "Si", "Si", "Cl", "H", "Cl", "H", "Cl", "H", "H", "Si", "Si", "Si", "Si", "Si", "Si", "Si", "Si", "H", "H", "Cl", "H", "Si", "Si", "Si", "Si", "Si", "Si", "Si", "Si", "Si", "H", "H", "Si", "Si", "Si", "H", "H", "H", "H", "H", "Cl", "H", "Cl"], "positions": [[1.922, 7.767, 3.496], [5.766, 1.11, 3.496], [3.844, 4.438, 3.496], [5.766, 7.767, 3.496], [9.609, 1.11, 3.496], [7.687, 4.438, 3.496], [-1.922, 7.767, 3.496], [1.922, 1.11, 3.496], [0.0, 4.438, 3.496], [0.0, 6.658, 4.28], [3.844, 0.0, 4.28], [1.922, 3.329, 4.28], [3.844, 6.658, 4.28], [7.687, 0.0, 4.28], [5.766, 3.329, 4.28], [-3.844, 6.658, 4.28], [0.0, 0.0, 4.28], [-1.922, 3.329, 4.28], [1.922, 7.767, 2.0], [5.766, 1.11, 2.0], [3.844, 4.438, 2.0], [5.766, 7.767, 2.0], [9.609, 1.11, 2.0], [7.687, 4.438, 2.0], [-1.922, 7.767, 2.0], [1.922, 1.11, 2.0], [0.0, 4.438, 2.0], [3.852, 6.649, 6.642], [7.689, -0.015, 6.61], [-3.836, 6.654, 6.634], [-5.768, 9.988, 6.634], [-1.92, 3.34, 6.642], [0.0, 6.649, 6.64], [1.907, 3.341, 6.639], [1.929, 5.556, 7.457], [5.782, 5.541, 7.435], [3.84, 8.875, 7.416], [-1.92, 5.557, 7.462], [-3.838, 8.877, 7.4], [-0.009, 2.215, 7.438], [0.015, 2.228, 9.797], [1.966, 5.508, 9.828], [5.789, 7.778, 10.493], [3.648, 6.623, 13.933], [-2.645, 7.477, 12.181], [6.059, 3.321, 15.873], [6.707, 5.982, 13.472], [0.36, 7.111, 13.72], [5.793, 7.829, 11.981], [9.018, 5.287, 13.599], [3.887, 8.867, 9.761], [7.677, 4.937, 13.069], [-1.883, 5.588, 9.832], [2.193, 7.763, 13.054], [2.14, 7.674, 10.719], [7.094, 2.953, 14.155], [9.909, 0.918, 10.855], [0.02, 4.436, 10.593], [10.466, 0.571, 12.189], [2.367, 9.139, 13.557], [8.798, 1.932, 14.637], [0.016, 4.393, 12.082], [5.765, 3.332, 6.622], [3.828, 0.013, 6.604], [3.837, 2.226, 7.382], [5.79, 5.555, 9.792], [-3.841, 8.889, 9.74], [3.897, 2.194, 9.714], [3.904, 4.379, 10.547], [-2.135, 7.72, 10.803], [1.973, 1.122, 10.489], [-0.919, 8.548, 10.931], [3.903, 4.33, 12.035], [-0.021, 8.888, 7.345], [7.686, 2.197, 7.356], [7.706, 4.617, 10.741], [-0.065, 8.937, 8.829], [7.677, 2.125, 8.841], [5.112, 1.44, 10.136], [-3.884, 3.158, 10.528], [8.616, 1.598, 11.082], [5.941, 1.714, 13.003], [0.905, 8.451, 10.473], [2.041, 1.118, 12.569]], "held_atoms": [0, 1, 2, 3, 4, 5, 6, 7, 8, 9, 10, 11, 12, 13, 14, 15, 16, 17, 18, 19, 20, 21, 22, 23, 24, 25, 26], "kicked_atoms": [53, 43, 47, 59], "direction_of_the_kick": [0, 0, 1], "moves_of_over_0.2_Å_by_the_end_of_the_trial_at_4.954_eV": {"Si 40": [0.0, -0.05, 0.22], "Cl 43": [1.5, 0.73, 4.34], "H 44": [0.22, 0.03, 0.1], "Cl 45": [0.13, 0.23, 0.14], "Cl 47": [1.67, 0.65, 3.13], "H 49": [-0.11, 0.14, 0.11], "Si 53": [1.11, 0.48, 5.32], "Si 54": [0.56, -0.35, 0.42], "H 58": [-0.16, -0.09, 0.15], "H 59": [0.3, -1.37, 6.08], "Cl 60": [0.1, 0.11, 0.2], "Si 62": [-0.18, 0.13, -0.01], "Si 70": [0.06, -0.02, 0.27], "H 71": [0.13, -0.11, -0.12], "Si 74": [-0.18, 0.15, -0.02], "H 77": [-0.2, 0.09, -0.02], "Cl 81": [0.07, -0.13, 0.39], "H 82": [2.71, -1.64, 1.71], "Cl 83": [0.04, 0.01, 0.28]}}, "run_times": ["r²SCAN relaxation in VASP (84 atoms): 333 s on 32 vCPUs (AMD EPYC).", "single point in VASP (r²SCAN), 7 runs (80 to 84 atoms): 74 to 517 s each on 32 vCPUs (AMD EPYC, Intel Xeon).", "single points of a free atom or molecule in VASP, in several spin states (r²SCAN), 4 runs (4 atoms): 51 to 139 s each on 16 vCPUs (AMD EPYC, Intel Xeon).", "a leg of a r²SCAN trajectory in VASP, 15 runs (84 atoms): 920 to 4,627 s each on 32 vCPUs (AMD EPYC, Intel Xeon).", "single points in VASP (r²SCAN, r²SCAN+rVV10, PBEsol, RPBE), 2 runs (80 to 84 atoms): 192 to 286 s each on 32 vCPUs (AMD EPYC).", "single points of a free atom or molecule in VASP, in several spin states (r²SCAN, r²SCAN+rVV10, PBEsol, RPBE) (4 atoms): 97 s on 16 vCPUs (Intel Xeon).", "r²SCAN single point in VASP, with Bader's charges by critic2 (84 atoms): 150 s on 32 vCPUs (AMD EPYC).", "single points in VASP (r²SCAN, HSE06), 2 runs (80 to 84 atoms): 802 to 1,206 s each on 32 vCPUs (Intel Xeon).", "single points of a free atom or molecule in VASP, in several spin states (r²SCAN, HSE06) (4 atoms): 113 s on 16 vCPUs (AMD EPYC)."]}